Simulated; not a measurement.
{"formula": "Hf2(CN2)N2", "space_group": "P-3m1", "property": "lattice thermal conductivity", "of": {"temperature_K": 300}, "method": {"name": "the phonons' Boltzmann equation with three-phonon, four-phonon and isotope scattering, and wave-like tunnelling between branches, on forces from r²SCAN", "program": "The DFT code, phono3py 4.13 and FourPhonon 1.3, with our own scripts for the force constants", "known_error": "In our test of r²SCAN near 300 K on 44 crystals that are bonded in three dimensions, it lay typically 13% above single crystals' measured values and 50% above polycrystals', and one in ten was off by a factor of 2."}, "notes": ["The crystal is taken as perfectly ordered, and any mixing of its elements on one kind of site, as in a solid solution, would usually lower the conductivity, and greatly if their masses differ widely.", "The conductivity is a mean over directions, for the perfect lattice as it is at 0 K, whether or not that survives to this temperature.", "The force constants were fitted to the forces in 114 randomly displaced supercells, with Born charges found by perturbation theory with r²SCAN.", "The strongest bonds set the cubic forces' share, which says little of a loosely held atom.", "The carriers' medians are weighted by the heat that each mode carries, and that of the free path needn't be the product of the other two. These medians follow whichever modes still carry the heat, so more scattering can raise them.", "Branches are counted from the lowest at each wavevector.", "The phonons' mesh has 1,575 wavevectors, and a listed mode's share of the heat is that of all its equivalent wavevectors together. The modes nearest Γ also stand for the longer waves that the mesh misses, so their shares, and those of the lowest frequencies, depend on the mesh. The four-phonon rates are sampled at random, so the lifetime and share of a mode that is scattered mostly that way can be far off.", "Tunnelling between branches is in the conductivity, and is left out of the shares of the heat and of the medians. Tunnelling isn't calculated again for any figure in grains, with one isotope or without four-phonon scattering.", "The grains' walls are taken to scatter every phonon.", "Wavevectors q are in the reciprocal axes of the conventional cell.", "The values leave out spin–orbit coupling.", "The remaining notes are on the crystal's structure and ground state.", "The gap in r²SCAN is typically 20 to 30% too narrow, by our tests."], "values": {"conductivity_W_per_m_K": 3.5, "conductivity_by_axis_W_per_m_K": {"a": 3.8, "b": 3.8, "c": 3.0}, "isotopically_pure_conductivity_W_per_m_K": 3.5, "conductivity_in_100_nm_grains_W_per_m_K": 2.9, "lattice_thermal_diffusivity_mm2_per_s": 1.5, "isochoric_heat_capacity_MJ_per_m3_K": 2.3, "heat_carriers": {"median_free_path_nm": 9.4, "median_speed_km_per_s": 2.7, "median_lifetime_ps": 3.5, "percent_of_heat_capacity_that_carries_half_the_heat": 2.3}, "frequency_below_which_heat_is_carried_cm-1": {"50%": 76, "90%": 518}, "percent_of_heat_by_frequency_cm-1": {"0 to 100": 62, "100 to 200": 20, "200 to 300": 5, "300 to 400": 0, "400 to 500": 1, "500 to 600": 9, "over 600": 2}, "percent_of_heat_by_branch": {"1": 15, "2": 29, "3": 25, "4": 5, "5": 4, "6": 1, "7 to 21": 21}, "modes_that_carry_the_most_heat": [{"branch": 3, "at": "q = (1/15, 0, 0)", "equivalent_wavevectors": 6, "frequency_cm-1": 40, "speed_km_per_s": 5.3, "lifetime_ps": 15, "percent_of_heat": 4.5}, {"branch": 1, "at": "q = (1/15, 0, 0)", "equivalent_wavevectors": 6, "frequency_cm-1": 12, "speed_km_per_s": 2.1, "lifetime_ps": 72, "percent_of_heat": 3.5}, {"branch": 3, "at": "q = (0, 0, 1/7)", "equivalent_wavevectors": 2, "frequency_cm-1": 39, "speed_km_per_s": 6.4, "lifetime_ps": 27, "percent_of_heat": 3.3}, {"branch": 3, "at": "q = (1/15, 0, 1/7)", "equivalent_wavevectors": 6, "frequency_cm-1": 48, "speed_km_per_s": 4.8, "lifetime_ps": 10, "percent_of_heat": 2.0}, {"branch": 2, "at": "q = (1/15, 1/15, 1/7)", "equivalent_wavevectors": 12, "frequency_cm-1": 39, "speed_km_per_s": 3.8, "lifetime_ps": 9.9, "percent_of_heat": 2.0}, {"branch": 3, "at": "q = (0, 1/15, 1/7)", "equivalent_wavevectors": 6, "frequency_cm-1": 46, "speed_km_per_s": 4.6, "lifetime_ps": 10, "percent_of_heat": 1.9}, {"branch": 2, "at": "q = (1/15, 0, 1/7)", "equivalent_wavevectors": 6, "frequency_cm-1": 30, "speed_km_per_s": 3.4, "lifetime_ps": 18, "percent_of_heat": 1.8}, {"branch": 2, "at": "q = (0, 1/15, 1/7)", "equivalent_wavevectors": 6, "frequency_cm-1": 31, "speed_km_per_s": 3.3, "lifetime_ps": 17, "percent_of_heat": 1.7}], "heat_capacity_weighted_anharmonic_linewidth_percent_of_frequency": 3.7, "cubic_forces_at_classical_thermal_displacements_percent_of_harmonic": 14, "four_phonon_percent_of_heat_carrying_phonons_scattering": 24, "tunnelling_percent_of_conductivity": 6}, "structure": {"cell": {"a": 3.515, "c": 8.04}, "sites": [["Hf", "2d", "1/3", "2/3", 0.3358], ["C", "1a", 0, 0, 0], ["N", "2c", 0, 0, 0.1524], ["N", "2d", "1/3", "2/3", 0.6057]], "relaxed_in": "r²SCAN", "starting_structure": "a calculated one, made by putting other elements into a structure from the Materials Project or the Crystallography Open Database and relaxing it with the learned potential PET-OMat"}, "ground_state": {"method": "r²SCAN", "program": "dft", "energy_above_hull_meV_per_atom": 0, "magnetic_order": "none"}, "notes_on_the_results": {"notes": ["The conductivity would be 38% higher without four-phonon scattering, and 1% lower in the relaxation-time approximation.", "Our own correction for the longest sound waves, which phono3py's mesh samples poorly, gives 9% of the conductivity.", "A separate calculation of its harmonic spectrum, by frozen waves, found no imaginary mode at its own wavevectors."]}, "run_times": {"this_property": ["Drawing of randomly displaced supercells: 1 s on 4 vCPUs (AMD EPYC).", "r²SCAN single point, 118 runs: from 6 s (21 atoms, 2×2×2 k-mesh) to 26 s (35 atoms, 16 k-points) on 4 vCPUs, summing to 28 min.", "r²SCAN DFPT permittivity and Born charges with their ground state (7 atoms, 144 k-points, 144-point k-mesh for the density and further k-points of its own for the field's response): 27 s on 4 vCPUs (AMD EPYC).", "phono3py and FourPhonon, phonon Boltzmann transport with three-phonon scattering and randomly sampled four-phonon processes, after a fit of force constants to given forces (7 atoms, 1,575 three-phonon q-points): 3.6 min on 16 vCPUs (Intel Xeon).", "Together these used 2.8 vCPU-hours."]}}